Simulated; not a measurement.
{"formula": "Ta2Mo2O11", "space_group": "R-3m", "property": "Seebeck coefficient against doping and temperature", "of": {"carriers": "holes"}, "method": {"name": "Boltzmann equation at a constant relaxation time, on r²SCAN's bands with spin–orbit coupling and without rVV10", "program": "The DFT code and BoltzTraP2 26.3.1", "known_error": "In our only tests with gaps over 1 eV in r²SCAN, on three oxides and TiCoSb, whose gaps reach 2.2 eV, it fell short of all 14 measured coefficients, typically by a third. Our checks add no k-points between the lines that a note describes, so a value can occasionally be off by several times what they show, above all where many bands cross near an edge, as in a supercell."}, "notes": ["Each mass is that of one parabolic band with as many holes and the same conductivity or Seebeck coefficient.", "The values without an axis are for grains of all orientations side by side.", "While one sign of carrier conducts, the coefficient depends on how the relaxation time changes with energy, and not on its length. The second set of values has scattering in proportion to the density of states, which in doped crystals missed measurements by more, nearly always falling short, and sometimes had the wrong sign.", "Doping only moves the Fermi level in the static crystal's bands, which is crude at 10²¹ per cm³. Phonon drag and polarons are left out, and whether the crystal can be so doped or so heated isn't calculated.", "The remaining notes are on the crystal's structure and ground state.", "In a wide-gap oxide of Ti, V, Nb, Ta, Mo or W, the gap in r²SCAN+rVV10 is typically 0 to 15% below the measured edge of absorption, by our tests.", "With spin–orbit coupling a gap in r²SCAN+rVV10 is usually too narrow, so it needn't be nearer the real one than the gap without."], "caution": "Some of these results are doubtful; see the notes after them.", "structure": {"cell": {"a": 5.639, "c": 24.921}, "sites": [["Ta", "6c", 0, 0, 0.127], ["Mo", "6c", 0, 0, 0.3842], ["O", "6c", 0, 0, 0.3159], ["O", "9d", 0.5, 0, 0.5], ["O", "18h", 0.1615, 0.8385, 0.0751]], "relaxed_in": "r²SCAN+rVV10", "starting_structure": "a calculated one from the Materials Project"}, "values": {"net_doping_per_cm3": [1e+18, 1e+19, 1e+20, 1e+21], "seebeck_coefficient_microvolt_per_K": {"300 K": [786, 588, 390, 198], "600 K": [833, 635, 436, 236], "900 K": [855, 657, 458, 258]}, "seebeck_coefficient_with_scattering_by_density_of_states_microvolt_per_K": {"300 K": [712, 514, 321, 166], "600 K": [823, 625, 428, 236], "900 K": [853, 655, 456, 258]}, "seebeck_coefficient_by_axis_microvolt_per_K": {"a": {"300 K": [786, 588, 391, 199], "600 K": [834, 636, 437, 237], "900 K": [854, 655, 457, 256]}, "c": {"300 K": [786, 587, 388, 181], "600 K": [824, 626, 427, 227], "900 K": [877, 678, 480, 284]}}, "conductivity_over_relaxation_time_1e18_per_ohm_m_s": {"300 K": [0.008, 0.08, 0.8, 7.7], "600 K": [0.0067, 0.067, 0.66, 6.4], "900 K": [0.0057, 0.056, 0.56, 5.5]}, "conductivity_over_relaxation_time_by_axis_1e18_per_ohm_m_s": {"a": {"300 K": [0.011, 0.11, 1.1, 11], "600 K": [0.0094, 0.094, 0.94, 9.1], "900 K": [0.008, 0.08, 0.79, 7.7]}, "c": {"300 K": [0.0016, 0.016, 0.16, 1.5], "600 K": [0.0012, 0.012, 0.12, 1.1], "900 K": [0.001, 0.01, 0.1, 1.0]}}, "fermi_level_below_the_valence_band_top_eV": {"300 K": [-0.16, -0.11, -0.04, 0.02], "600 K": [-0.39, -0.27, -0.15, -0.02], "900 K": [-0.63, -0.45, -0.27, -0.08]}, "conductivity_mass_in_electron_masses": {"300 K": [3.5, 3.5, 3.5, 3.7], "600 K": [4.2, 4.2, 4.2, 4.4], "900 K": [5.0, 5.0, 5.0, 5.2]}, "seebeck_mass_in_electron_masses": {"300 K": [9.6, 9.6, 9.7, 9.4], "600 K": [7.0, 6.9, 6.9, 6.5], "900 K": [5.5, 5.5, 5.5, 5.2]}, "highest_power_factor_over_relaxation_time_1e10_W_per_m_K2_s": {"300 K": 30, "600 K": 36, "900 K": 36}, "doping_at_that_power_factor_per_cm3": {"300 K": 1e+21, "600 K": 1e+21, "900 K": 1e+21}, "seebeck_coefficient_at_that_power_factor_microvolt_per_K": {"300 K": 198, "600 K": 236, "900 K": 258}, "gap_of_these_bands_eV": 2.98}, "ground_state": {"method": "r²SCAN+rVV10", "program": "dft", "energy_above_hull_meV_per_atom": 16, "magnetic_order": "none"}, "notes_on_the_results": {"notes": ["The bands have a gap of 2.98 eV, against a gap of 3.11 eV without spin–orbit coupling.", "Within 0.3 eV of their top, the valence bands have maxima at the zone-boundary point k = (0, 0, 1.5) (one valley), at the zone-boundary point k = (0, 0, 1.5) (one valley, shared by 2 bands, 0.04 eV lower) and at a point near k = (0, 0.4, 0.42) (6 valleys, 0.27 eV lower). Here k is in the reciprocal axes of the conventional cell. Valleys with a barrier of under 15 meV between them count as one. Where two bands cross, the interpolation can make the crossing look like a valley.", "The sums count the calculated bands' states within 1.2 eV of the band edges, with BoltzTraP2's limit on the Fermi function's argument (fd._FD_XMAX) set to 60. For the second set, our script finds the mean squared velocity at each energy in bins of 0.005 meV, on up to eight randomly shifted k-meshes.", "BoltzTraP2 interpolated the bands from 367 k-points that symmetry leaves distinct, and misses further points near the edges by about 1 meV. The crystal's lattice planes lie up to 8.3 Å apart, so each k-point near a band edge was put on a line of 16 across the zone, at right angles to those planes. As a check, the sums were repeated with lines of half as many, and with a Fourier series that is smoother from one line to the next, each time with other random shifts. That changes the given tables of Seebeck coefficients and conductivities by 2% or less, with a coefficient's size taken as at least 86 μV/K and at most 500.", "The highest power factor is sought among the dopings of 10¹⁷ to 10²¹ per cm³ that give the coefficient the carriers' own sign, and leave the Fermi level within 0.5 eV of the gap. At 300, 600 and 900 K it is still rising at one of those limits."]}, "run_times": {"this_property": ["r²SCAN single point, 2 runs (15 atoms): 3 s (49 k-points) and 11 s (196 k-points) on 4 vCPUs (AMD EPYC).", "r²SCAN single point with band energies, 2 runs (15 atoms, 49 k-points): 5 s (bands at 7 k-points) and 8 s (bands at 35 k-points) on 4 vCPUs (AMD EPYC).", "r²SCAN+SOC single point with band energies, 4 runs (15 atoms, 49 k-points): from 9 s (bands at 15 k-points) to 93 s (bands at 246 k-points) on 16 vCPUs, summing to 2.2 min.", "BoltzTraP2, band interpolation and Boltzmann transport, 3 runs (15 atoms, 14 bands): from 17 s (227 irreducible k-points) to 19 s (367 irreducible k-points) on 4 vCPUs (AMD EPYC), summing to 54 s.", "BoltzTraP2, band interpolation and search for valleys (15 atoms, 14 bands, 127 irreducible k-points): 2 s on 4 vCPUs (AMD EPYC).", "Together these used 42 vCPU-minutes."]}}